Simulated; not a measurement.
{"formula": "BaAl", "space_group": "P6_3/mmc", "property": "plasma frequency and Fermi velocity", "method": {"name": "r²SCAN+rVV10", "program": "The DFT code and BoltzTraP2 26.3.1", "known_error": "In our tests on 28 metals, its plasma frequencies missed the measured ones by 13% in the median and were mostly too high, most of all in the magnets Fe and FeSn, at 1.7 and 2.6 times the measured."}, "notes": ["BoltzTraP2 interpolated the bands from 340 irreducible k-points. The sums over the Fermi surface are at 300 K, without spin–orbit coupling. The plasma frequency is Drude's, unscreened. All electrons are taken to have one mean free path λ, which isn't calculated. Correlations that make electrons heavier are left out."], "values": {"plasma_frequency_eV": 1.41, "rms_fermi_velocity_1e5_m_per_s": 3.45, "resistivity_times_mean_free_path_1e-16_ohm_m2": 91.1, "lowest_plasma_frequency_eV": 1.4, "highest_plasma_frequency_eV": 1.42, "resistivity_times_mean_free_path_along_best_axis_1e-16_ohm_m2": 84.6, "resistivity_times_mean_free_path_along_worst_axis_1e-16_ohm_m2": 108}, "structure": {"cell": {"a": 4.57, "c": 18.5}, "sites": [["Ba", "4f", "1/3", "2/3", 0.6183], ["Al", "2b", 0, 0, 0.25], ["Al", "2c", "1/3", "2/3", 0.25]], "relaxed_in": "r²SCAN+rVV10", "starting_structure": "a calculated one from the Alexandria database"}, "ground_state": {"method": "r²SCAN+rVV10", "program": "dft", "energy_above_hull_meV_per_atom": 28, "magnetic_order": "none"}, "notes_on_the_results": {"notes": ["The plasma frequency is 1.40 eV in the ab plane and 1.42 along c, with a root mean square of 1.41. On their own k-mesh, these sums have 0.27 states per eV and atom at the Fermi level.", "The resistivity times λ is 84.6 × 10⁻¹⁶ Ω m² in the ab plane and 108 along c, with a harmonic mean of 91.1."]}, "run_times": {"this_property": ["r²SCAN+rVV10 single point with band energies (8 atoms, 243 k-points, bands at 28 k-points): 15 s on 4 vCPUs (AMD EPYC).", "r²SCAN+rVV10 single point with band energies, 6 runs (8 atoms, 243 k-points): from 7 s (bands at 132 k-points) to 12 s (bands at 320 k-points) on 16 vCPUs (AMD EPYC), summing to 62 s.", "BoltzTraP2, band interpolation and Boltzmann transport, 4 runs (8 atoms, 9 bands): from 3 s (28 irreducible k-points) to 4 s (340 irreducible k-points) on 4 vCPUs (AMD EPYC), summing to 15 s.", "Together these used 19 vCPU-minutes."]}}